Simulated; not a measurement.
{"formula": "C12H11IO", "space_group": "P-1", "property": "electric field gradients and quadrupole couplings", "method": {"name": "r²SCAN+rVV10", "program": "dft", "known_error": "In our tests on 74 crystals, 83 quadrupole couplings of various elements lay typically 10% from the measured ones, and within 25% four times in five, though small ones can be far off."}, "notes": ["The gradients are for atoms at rest. Vzz is the tensor's principal value of largest size. A coupling is the size of eQVzz/h, for the isotope's tabulated quadrupole moment Q (Stone, IAEA, INDC(NDS)-0833, 2021). A site's number counts its element's sites in the structure's order.", "Spin–orbit coupling is left out, which can move the gradients at and beside I. In our tests it moved some heavy elements' by next to nothing, and Bi's in Bi₂Se₃ by over half.", "Our tests had no ²H. Where water or a CH₃, NH₃ or NH₄ group turns, a measured coupling is an average, and can be far smaller.", "The remaining notes are on the crystal's structure and ground state.", "In a crystal of molecules, the gap in r²SCAN+rVV10 was typically 35 to 45% narrower than by G₀W₀ in our tests."], "caution": "Some of these results are doubtful; see the notes after them.", "structure": {"cell": {"a": 6.538, "b": 8.521, "c": 9.637, "alpha": 108.2, "beta": 89.8, "gamma": 95.89}, "sites": [["C", "2i", 0.0265, 0.3881, 0.1621], ["C", "2i", 0.011, 0.6753, 0.7101], ["C", "2i", 0.0549, 0.1892, 0.4655], ["C", "2i", 0.1058, 0.8242, 0.0415], ["C", "2i", 0.1171, 0.2369, 0.3451], ["C", "2i", 0.1324, 0.7697, 0.4708], ["C", "2i", 0.1849, 0.5601, 0.8681], ["C", "2i", 0.1988, 0.6349, 0.6479], ["C", "2i", 0.2607, 0.6819, 0.527], ["C", "2i", 0.2677, 0.7067, 0.9974], ["C", "2i", 0.3086, 0.5407, 0.728], ["C", "2i", 0.4562, 0.726, 0.0546], ["H", "2i", 0.0789, 0.8659, 0.1588], ["H", "2i", 0.1517, 0.4894, 0.1854], ["H", "2i", 0.1519, 0.1198, 0.5102], ["H", "2i", 0.1494, 0.9353, 0.0082], ["H", "2i", 0.1807, 0.8087, 0.3777], ["H", "2i", 0.1685, 0.446, 0.8981], ["H", "2i", 0.2613, 0.2035, 0.2938], ["H", "2i", 0.3024, 0.4094, 0.6632], ["H", "2i", 0.4073, 0.6525, 0.4777], ["H", "2i", 0.4288, 0.358, 0.9873], ["H", "2i", 0.4708, 0.588, 0.7522], ["O", "2i", 0.08, 0.2653, 0.0317], ["I", "2i", 0.4282, 0.067, 0.7719]], "relaxed_in": "r²SCAN+rVV10", "starting_structure": "a measured one from the Crystallography Open Database"}, "values": {"sites": {"C1": {"Vzz_1e21_V_per_m2": 3.5, "asymmetry": 0.27}, "C2": {"Vzz_1e21_V_per_m2": 2.66, "asymmetry": 0.37}, "C3": {"Vzz_1e21_V_per_m2": 2.88, "asymmetry": 0.08}, "C4": {"Vzz_1e21_V_per_m2": 3.69, "asymmetry": 0.22}, "C5": {"Vzz_1e21_V_per_m2": 2.95, "asymmetry": 0.09}, "C6": {"Vzz_1e21_V_per_m2": 2.92, "asymmetry": 0.11}, "C7": {"Vzz_1e21_V_per_m2": -1.04, "asymmetry": 0.43}, "C8": {"Vzz_1e21_V_per_m2": 2.92, "asymmetry": 0.4}, "C9": {"Vzz_1e21_V_per_m2": 2.67, "asymmetry": 0.17}, "C10": {"Vzz_1e21_V_per_m2": 2.47, "asymmetry": 0.67}, "C11": {"Vzz_1e21_V_per_m2": 0.89, "asymmetry": 0.79}, "C12": {"Vzz_1e21_V_per_m2": -2.8, "asymmetry": 0.92}, "H1": {"Vzz_1e21_V_per_m2": 2.7, "asymmetry": 0.07, "isotope": "2H", "quadrupole_coupling_size_MHz": 0.186, "highest_NQR_line_MHz": 0.143}, "H2": {"Vzz_1e21_V_per_m2": 2.65, "asymmetry": 0.06, "isotope": "2H", "quadrupole_coupling_size_MHz": 0.183, "highest_NQR_line_MHz": 0.14}, "H3": {"Vzz_1e21_V_per_m2": 2.86, "asymmetry": 0.06, "isotope": "2H", "quadrupole_coupling_size_MHz": 0.197, "highest_NQR_line_MHz": 0.151}, "H4": {"Vzz_1e21_V_per_m2": 2.55, "asymmetry": 0.07, "isotope": "2H", "quadrupole_coupling_size_MHz": 0.176, "highest_NQR_line_MHz": 0.135}, "H5": {"Vzz_1e21_V_per_m2": 2.87, "asymmetry": 0.06, "isotope": "2H", "quadrupole_coupling_size_MHz": 0.198, "highest_NQR_line_MHz": 0.152}, "H6": {"Vzz_1e21_V_per_m2": 2.64, "asymmetry": 0.01, "isotope": "2H", "quadrupole_coupling_size_MHz": 0.182, "highest_NQR_line_MHz": 0.137}, "H7": {"Vzz_1e21_V_per_m2": 2.84, "asymmetry": 0.05, "isotope": "2H", "quadrupole_coupling_size_MHz": 0.196, "highest_NQR_line_MHz": 0.15}, "H8": {"Vzz_1e21_V_per_m2": 2.72, "asymmetry": 0.03, "isotope": "2H", "quadrupole_coupling_size_MHz": 0.188, "highest_NQR_line_MHz": 0.142}, "H9": {"Vzz_1e21_V_per_m2": 2.88, "asymmetry": 0.06, "isotope": "2H", "quadrupole_coupling_size_MHz": 0.199, "highest_NQR_line_MHz": 0.152}, "H10": {"Vzz_1e21_V_per_m2": 2.92, "asymmetry": 0.08, "isotope": "2H", "quadrupole_coupling_size_MHz": 0.202, "highest_NQR_line_MHz": 0.156}, "H11": {"Vzz_1e21_V_per_m2": 2.75, "asymmetry": 0.03, "isotope": "2H", "quadrupole_coupling_size_MHz": 0.19, "highest_NQR_line_MHz": 0.144}, "O": {"Vzz_1e21_V_per_m2": -18.8, "asymmetry": 0.94, "isotope": "17O", "quadrupole_coupling_size_MHz": 11.6, "highest_NQR_line_MHz": 3.11}, "I": {"Vzz_1e21_V_per_m2": 104, "asymmetry": 0.11, "Vzz_axis": "towards a neighbouring C", "isotope": "127I", "quadrupole_coupling_size_MHz": 1722, "highest_NQR_line_MHz": 516}}}, "ground_state": {"method": "r²SCAN+rVV10", "program": "dft", "energy_above_hull_meV_per_atom": 206, "magnetic_order": "none"}, "notes_on_the_results": {"notes": ["By Löwdin's projections, I's p orbital along the axis of Vzz holds 1.11 electrons, and the two across it 1.93 each on average. These counts move charge from anions to cations, so they compare only between sites with like neighbours, and to about 0.03 electron. In our tests such counts followed large changes of a gradient, but not always those of about 10%.", "Where the asymmetry is near 1, Vzz's sign and axis say little.", "The remaining notes are on the crystal's structure and ground state.", "Its volume ends 7% smaller than in the measured structure from which it began. The calculation leaves out thermal and zero-point expansion."]}, "run_times": {"this_property": ["r²SCAN+rVV10 single point with electric field gradients (50 atoms, 90 k-points): 21 s on 16 vCPUs (AMD EPYC).", "r²SCAN+rVV10 single point (50 atoms, 90 k-points): 33 s on 16 vCPUs (AMD EPYC).", "Together these used 14 vCPU-minutes."]}}